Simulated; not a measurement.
{"material": "amorphous SiO₂/largely crystalline HfO₂ with an oxide layer of 50% Al and 50% Ti, at 3.6×10¹⁴ cations/cm²", "family": "thinner and thicker dipole layers between amorphous silica and largely crystalline hafnia", "design": {"dopant": "Al", "codopant": "Ti", "share": 50, "cations": 4}, "added_cations_1e14_per_cm2": {"Al": 1.81, "Ti": 1.81}, "method": "Learned potentials made this structure. NEP89 quenched the two films, and PET-MAD relaxed them, and then, with every mass set to 25 u, melted the middle of the stack at 5000 K, held it at 3200 K for 4.5 ps, cooled it to 1400 K in 9 ps and then to 100 K, and relaxed it. r²SCAN at 500 eV (PAW, Γ point, dipole correction) then relaxed it for up to 12 steps, towards 0.12 eV/Å. Atoms tagged 0 stayed where the potentials put them, and those tagged 2 moved as one body. The undoped stacks' and crystalline oxides' values were calculated beforehand in the DFT code, with the same PAW files. A threshold shift is the vacuum step of a blank, which is the same stack with a layer of HfO₂, less this stack's. The blank's layer has as many cations as this one. What HSE06 adds to the blank is taken from a blank with eight. No cell was tested for whether bonds still join the silica to the hafnia.", "check_against_measurements": "At this dose the method failed its check. With La, Al and Y, mean shifts from the blank were 0.165 V off, where predicting no shift gives 0.166, though the three came out in the measured order. From the stack with no layer, which wasn't the check's zero, they were 0.05 V off. The measured values were interpolated or scaled from other doses, and the other elements and quantities are unchecked at this one. Measured with Al alone, in other stacks: +40 mV for each 10¹⁴/cm² (Suarez-Segovia et al., IEEE Electron Device Letters), and +0.12 V for 0.56 nm of its oxide (Zheng et al., IEEE Transactions on Electron Devices, 2022). Measured with Ti alone, in other stacks: about +0.25 V for 1 nm of its oxide (Maeng et al., Applied Physics Letters 96, 082905, 2010).", "limits": "There is no silicon channel, gate metal or fixed charge, and the layer was put at the interface by hand. The potentials have no explicit long-range electrostatics. PET-MAD's energies favour large dipoles more than r²SCAN's do, so it probably exaggerates differences between layers. The slab's free faces can set its gap. The melt's height is fixed by an assumed volume for each oxide, which the added thickness mostly repeats.", "note": "This is one small glass. Its step scatters from glass to glass by 0.6 to 1.2 V, depending on the layer, so only the mean of many is a prediction. A state's shares are as the DFT code divides it among the atoms, and another division would give other shares.", "zero_of_the_shifts": "The blank only adds HfO₂ to HfO₂, which should shift nothing, yet its vacuum step lies 0.21 ± 0.05 V from that of the stack with no layer, for an unknown cause. So the zero of these shifts is unsure by about that much, and those from the blank were mostly more negative than the measured ones.", "threshold_shift_of_all_cells_V": {"mean": 0.027, "standard_error": 0.071, "cells": 127, "mean_from_the_stack_with_no_layer": 0.244}, "r2SCAN": {"vacuum_step_hafnia_less_silica_eV": -1.065, "slab_gap_eV": 3.6, "highest_filled_state_shares": {"O": 0.95, "Si": 0.0, "Hf": 0.04, "Ti": 0.0, "Al": 0.0}, "lowest_empty_state_shares": {"O": 0.23, "Si": 0.01, "Hf": 0.05, "Ti": 0.71, "Al": 0.0}, "threshold_shift_V": 0.388, "largest_force_left_eV_per_angstrom": 0.073, "dopants": {"Al": {"effective_coordination_number": 4.05, "oxygen_bond_angstrom": 1.795, "share_of_its_oxygens_on_Si": 0.14, "share_of_its_oxygens_on_Hf": 0.86}, "Ti": {"effective_coordination_number": 4.52, "oxygen_bond_angstrom": 1.887, "share_of_its_oxygens_on_Si": 0.2, "share_of_its_oxygens_on_Hf": 0.7}}, "Si_O_Si_bridges": 45, "oxygens_on_one_Si": 6, "O_O_bonds": 0}, "structure_from_the_learned_potentials": {"cell_angstrom": [10.5, 10.5, 28.0], "elements": "O Si O Si O O O O O O Si O Si O O O O Si O Si O O O Si O O Si O O O O Si Si Si O O Si O Si O O O O O O O Si Si Si O Si O Si Si O Si O O O O Si O Si Si O O O O O O Si O O Hf O O O O O O O Hf O O Hf O O Hf Hf Hf Hf O O O O O Hf O O O O O Hf O Hf Hf Hf O Hf O Hf Hf O O O Hf O Hf Hf O O O O Hf O O O O O O Hf O O Hf O O Hf O O Hf Hf O O O Ti Al O O O O O Al O O Ti", "tags": "10001100010110110101101110011001111100011100111000100111100001000000010011211212221112221112221121211221212112211211211221221222211222112112221111111111111", "positions_angstrom": [[1.229, 2.638, 10.919], [8.499, 0.38, 6.714], [6.005, 5.307, 8.306], [9.253, 5.872, 7.249], [6.825, 1.836, 12.534], [6.848, 3.509, 10.278], [2.183, 1.842, 8.494], [8.112, 10.235, 8.157], [0.698, 2.908, 6.574], [6.83, 8.722, 9.255], [9.8, 2.844, 7.421], [1.149, 8.128, 14.656], [0.976, 1.698, 9.626], [5.594, 0.103, 7.687], [2.647, 4.319, 12.155], [8.994, 0.604, 11.474], [1.512, 9.627, 8.163], [6.546, 8.083, 12.051], [10.091, 1.973, 8.758], [8.218, 7.884, 9.65], [4.329, 4.065, 9.995], [7.318, 10.379, 5.702], [6.584, 0.693, 10.243], [4.068, 4.642, 11.499], [7.129, 9.599, 12.38], [7.854, 5.862, 6.416], [1.434, 7.113, 6.4], [0.305, 9.334, 12.456], [2.842, 8.3, 10.096], [1.994, 0.681, 6.134], [9.397, 4.352, 7.787], [1.639, 9.032, 13.344], [10.13, 9.968, 11.113], [1.506, 3.19, 12.442], [9.49, 5.929, 13.812], [5.082, 8.53, 11.465], [5.011, 2.874, 6.499], [5.503, 6.865, 6.198], [4.252, 7.87, 6.206], [7.56, 7.239, 11.04], [2.383, 10.286, 13.954], [0.797, 0.242, 10.318], [9.069, 6.907, 8.512], [4.816, 9.271, 5.49], [9.443, 8.817, 10.209], [4.1, 6.232, 11.339], [6.762, 3.428, 11.909], [2.5, 8.381, 8.555], [2.096, 2.129, 6.89], [8.59, 2.023, 6.691], [3.671, 7.774, 11.378], [5.71, 4.23, 5.918], [5.738, 3.947, 9.182], [9.201, 4.357, 13.562], [8.063, 4.183, 12.414], [7.393, 0.518, 11.671], [0.092, 3.728, 13.012], [1.685, 7.072, 8.019], [0.053, 6.23, 6.281], [9.991, 10.393, 6.408], [1.025, 9.971, 6.633], [5.341, 4.063, 12.373], [6.66, 10.376, 8.869], [6.28, 5.552, 6.705], [3.852, 8.416, 7.673], [5.303, 1.534, 5.617], [3.381, 3.003, 6.465], [5.571, 2.79, 8.043], [1.128, 8.597, 5.805], [2.14, 2.28, 13.616], [5.718, 0.02, 6.064], [2.946, 6.941, 5.714], [10.258, 3.332, 16.972], [9.937, 7.107, 15.274], [6.42, 9.271, 20.69], [4.95, 5.288, 18.591], [6.594, 2.821, 16.59], [6.418, 4.024, 20.691], [8.543, 3.714, 14.895], [8.171, 3.698, 22.502], [8.17, 8.95, 22.503], [4.668, 5.139, 20.984], [4.799, 2.569, 18.432], [1.24, 0.159, 18.86], [8.424, 9.705, 16.819], [9.919, 9.272, 20.686], [1.176, 1.256, 22.449], [8.168, 10.387, 20.976], [4.394, 9.567, 16.842], [10.073, 1.71, 18.409], [8.328, 4.104, 16.861], [9.922, 1.298, 20.495], [4.67, 1.256, 22.449], [2.916, 4.026, 20.692], [4.499, 5.373, 15.352], [4.774, 0.053, 15.034], [4.67, 10.386, 20.977], [8.25, 2.722, 18.436], [1.167, 3.696, 22.51], [8.302, 8.149, 15.508], [3.996, 7.97, 15.24], [6.419, 6.549, 20.5], [2.918, 7.802, 22.081], [8.176, 5.399, 18.834], [2.918, 2.549, 22.076], [4.821, 4.086, 16.825], [9.919, 2.552, 22.077], [10.405, 8.352, 17.223], [6.564, 1.554, 18.436], [1.165, 8.949, 22.504], [1.169, 5.137, 20.984], [9.718, 6.864, 18.476], [6.365, 0.172, 16.963], [2.922, 1.302, 20.489], [0.894, 5.498, 18.786], [2.936, 1.758, 18.442], [4.665, 3.696, 22.505], [6.351, 1.314, 15.151], [5.683, 6.893, 15.234], [9.922, 4.021, 20.69], [8.162, 1.259, 22.447], [2.655, 0.755, 16.616], [1.175, 6.509, 22.453], [1.168, 10.388, 20.976], [8.057, 8.003, 18.334], [2.924, 6.552, 20.497], [2.918, 9.277, 20.694], [9.919, 6.548, 20.5], [8.171, 6.508, 22.455], [9.529, 5.812, 16.741], [6.49, 6.609, 18.393], [6.417, 1.299, 20.491], [4.67, 8.946, 22.503], [6.42, 7.8, 22.081], [8.054, 0.408, 15.196], [8.246, 0.203, 18.779], [9.919, 7.804, 22.079], [2.505, 8.693, 17.103], [4.435, 10.493, 18.711], [6.417, 2.551, 22.074], [8.171, 5.138, 20.982], [4.669, 6.506, 22.459], [5.636, 7.97, 17.125], [1.54, 5.969, 16.128], [1.216, 4.473, 17.324], [2.434, 7.442, 15.81], [2.653, 8.034, 12.589], [6.337, 7.232, 13.398], [1.238, 2.762, 18.828], [10.183, 0.334, 16.877], [2.854, 3.624, 17.146], [1.092, 9.758, 17.345], [4.499, 2.521, 15.182], [6.739, 5.544, 16.604], [3.142, 1.279, 14.822]]}, "structure_after_r2SCAN": {"cell_angstrom": [10.5, 10.5, 28.0], "elements": "O Si O Si O O O O O O Si O Si O O O O Si O Si O O O Si O O Si O O O O Si Si Si O O Si O Si O O O O O O O Si Si Si O Si O Si Si O Si O O O O Si O Si Si O O O O O O Si O O Hf O O O O O O O Hf O O Hf O O Hf Hf Hf Hf O O O O O Hf O O O O O Hf O Hf Hf Hf O Hf O Hf Hf O O O Hf O Hf Hf O O O O Hf O O O O O O Hf O O Hf O O Hf O O Hf Hf O O O Ti Al O O O O O Al O O Ti", "tags": "10001100010110110101101110011001111100011100111000100111100001000000010011211212221112221112221121211221212112211211211221221222211222112112221111111111111", "positions_angstrom": [[1.261, 2.701, 10.866], [8.499, 0.38, 6.714], [6.005, 5.307, 8.306], [9.253, 5.872, 7.249], [6.878, 1.896, 12.494], [6.869, 3.493, 10.232], [2.183, 1.842, 8.494], [8.112, 10.235, 8.157], [0.698, 2.908, 6.574], [6.825, 8.727, 9.239], [9.8, 2.844, 7.421], [1.228, 8.326, 14.581], [0.984, 1.723, 9.616], [5.594, 0.103, 7.687], [2.666, 4.431, 12.091], [9.039, 0.653, 11.439], [1.512, 9.627, 8.163], [6.588, 8.132, 11.976], [10.091, 1.973, 8.758], [8.236, 7.908, 9.615], [4.334, 4.068, 9.982], [7.318, 10.379, 5.702], [6.604, 0.711, 10.231], [4.104, 4.7, 11.464], [7.187, 9.634, 12.335], [7.854, 5.862, 6.416], [1.434, 7.113, 6.4], [0.329, 9.316, 12.378], [2.867, 8.333, 10.084], [1.994, 0.681, 6.134], [9.397, 4.352, 7.787], [1.718, 9.113, 13.212], [10.152, 9.998, 11.066], [1.52, 3.308, 12.36], [9.54, 6.102, 13.582], [5.118, 8.604, 11.423], [5.011, 2.874, 6.499], [5.503, 6.865, 6.198], [4.252, 7.87, 6.206], [7.599, 7.262, 10.997], [2.497, 10.414, 13.639], [0.838, 0.273, 10.31], [9.069, 6.907, 8.512], [4.816, 9.271, 5.49], [9.446, 8.873, 10.148], [4.212, 6.281, 11.267], [6.795, 3.482, 11.854], [2.5, 8.381, 8.555], [2.096, 2.129, 6.89], [8.59, 2.023, 6.691], [3.729, 7.805, 11.34], [5.71, 4.23, 5.918], [5.738, 3.947, 9.182], [9.233, 4.529, 13.393], [8.083, 4.296, 12.272], [7.443, 0.558, 11.639], [0.11, 3.871, 12.876], [1.685, 7.072, 8.019], [0.053, 6.23, 6.281], [9.991, 10.393, 6.408], [1.025, 9.971, 6.633], [5.372, 4.097, 12.332], [6.66, 10.376, 8.869], [6.28, 5.552, 6.705], [3.852, 8.416, 7.673], [5.303, 1.534, 5.617], [3.381, 3.003, 6.465], [5.571, 2.79, 8.043], [1.128, 8.597, 5.805], [2.122, 2.412, 13.551], [5.718, 0.02, 6.064], [2.946, 6.941, 5.714], [10.309, 3.488, 16.754], [9.988, 7.273, 15.053], [6.488, 9.418, 20.45], [5.008, 5.423, 18.382], [6.656, 2.962, 16.387], [6.486, 4.171, 20.451], [8.58, 3.898, 14.722], [8.238, 3.845, 22.262], [8.238, 9.096, 22.263], [4.736, 5.285, 20.745], [4.86, 2.694, 18.218], [1.31, 0.308, 18.624], [8.494, 9.865, 16.579], [9.987, 9.419, 20.447], [1.244, 1.403, 22.21], [8.236, 10.534, 20.737], [4.456, 9.695, 16.626], [10.136, 1.854, 18.178], [8.379, 4.262, 16.68], [9.99, 1.444, 20.256], [4.738, 1.403, 22.209], [2.984, 4.172, 20.452], [4.47, 5.493, 15.198], [4.848, 0.164, 14.809], [4.738, 10.533, 20.738], [8.314, 2.867, 18.234], [1.235, 3.843, 22.27], [8.371, 8.316, 15.277], [4.029, 8.116, 15.067], [6.487, 6.695, 20.26], [2.986, 7.949, 21.841], [8.246, 5.545, 18.602], [2.986, 2.696, 21.837], [4.88, 4.206, 16.648], [9.987, 2.698, 21.838], [10.469, 8.506, 17.014], [6.636, 1.689, 18.203], [1.233, 9.096, 22.264], [1.237, 5.284, 20.744], [9.782, 7.016, 18.241], [6.425, 0.294, 16.743], [2.99, 1.449, 20.25], [0.947, 5.631, 18.556], [2.996, 1.881, 18.214], [4.733, 3.843, 22.265], [6.409, 1.447, 14.949], [5.677, 6.985, 15.091], [9.99, 4.168, 20.451], [8.23, 1.406, 22.207], [2.711, 0.835, 16.381], [1.243, 6.656, 22.214], [1.236, 10.535, 20.736], [8.116, 8.139, 18.096], [2.992, 6.699, 20.257], [2.986, 9.423, 20.455], [9.987, 6.695, 20.26], [8.239, 6.655, 22.215], [9.54, 5.992, 16.498], [6.558, 6.757, 18.18], [6.485, 1.446, 20.251], [4.738, 9.093, 22.263], [6.488, 7.947, 21.842], [8.129, 0.569, 14.98], [8.322, 0.352, 18.541], [9.987, 7.951, 21.839], [2.574, 8.806, 16.972], [4.491, 10.639, 18.483], [6.485, 2.698, 21.835], [8.239, 5.285, 20.742], [4.737, 6.652, 22.219], [5.682, 8.105, 16.938], [1.584, 6.089, 15.941], [1.287, 4.584, 17.117], [2.492, 7.558, 15.685], [2.691, 8.014, 12.54], [6.388, 7.249, 13.292], [1.301, 2.898, 18.602], [10.265, 0.482, 16.644], [2.914, 3.716, 16.918], [1.168, 9.9, 17.114], [4.562, 2.619, 14.981], [6.765, 5.67, 16.404], [3.218, 1.379, 14.616]]}, "run_times": ["melt and quench of 2 cells with the learned potential PET-MAD, 64 runs (155 atoms): 1,878 to 4,129 s each on 4 vCPUs (AMD EPYC, Intel Xeon).", "r²SCAN relaxation, 128 runs (155 atoms): 105 to 705 s each on 16 vCPUs (AMD EPYC, Intel Xeon).", "HSE06 single point, 4 runs (155 atoms): 358 to 824 s each on 16 vCPUs (AMD EPYC, Intel Xeon)."]}